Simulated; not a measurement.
{"formula": "CaSc2Pt2", "space_group": "I4/mmm", "property": "relaxed structure and formation energy", "method": {"name": "r²SCAN", "program": "our DFT code", "known_error": "On alloys and other crystals with few anions or none in our tests, it missed measured formation enthalpies by 0.05 eV per atom and volumes by 1.5% on average. Its competing phases and elements may have used any of our builds. Put on one zero, their energies agreed within 0.13 meV per atom in nine of ten, but about one magnetic run in fifty ended in another state."}, "notes": ["A learned potential took the relaxation's first steps, and DFT finished it. No distortion of lower symmetry was looked for, except any that an order of spins or orbitals brings, so the crystal may be unstable against one.", "The values with spin–orbit coupling rest on a further run, with no atom moved. All the others leave it out. In our tests on six compounds, our DFT code and VASP differed by 0.01 eV per atom on average in the coupling's effect on the formation energy.", "The hull is built from a list of measured and predicted phases of these elements, in the same method. Most of those were relaxed by a learned potential and then loosely by DFT, which in a few left the potential's cell as it was.", "In our tests the cohesive energies of 22 transition metals missed by 0.4 eV per atom on average, and a compound carries its elements' errors in proportion.", "The states at the Fermi level are averaged over about 0.1 eV.", "The formation energy is relative to fcc Ca, hcp Sc (ferromagnetic in r²SCAN, unlike the real metal; the moments lower that metal by about 40 meV per Sc atom) and fcc Pt.", "Our list of phases has no other structure of this formula, so none was compared."], "values": {"formation_energy_eV_per_atom": -1.08, "energy_above_hull_meV_per_atom": 14, "cohesive_energy_eV_per_atom": 5.38, "band_gap_eV": 0.0, "states_at_fermi_level_per_eV_per_atom": 0.68, "unenhanced_sommerfeld_coefficient_mJ_per_K2_per_mol_of_atoms": 1.61, "density_g_per_cm3": 7.71, "volume_Å3_per_atom": 22.4, "magnetic_order": "none", "formation_energy_with_spin_orbit_eV_per_atom": -1.068, "band_gap_with_spin_orbit_eV": 0.0, "states_at_fermi_level_with_spin_orbit_per_eV_per_atom": 0.57, "dimensions_of_bonding": 3, "is_polar": false, "nearest_neighbours_Å": {"Pt–Pt": 2.65, "Sc–Pt": 2.7, "Ca–Pt": 3.39}, "neighbours": {"Ca": "8 Pt at 3.39 Å and 8 Sc at 3.63 Å", "Sc": "4 Pt at 2.70 Å, 4 Sc at 3.12 Å and 4 Ca at 3.63 Å [distorted cuboctahedron]", "Pt": "1 Pt at 2.65 Å, 4 Sc at 2.70 Å and 4 Ca at 3.39 Å"}, "lowest_mixture_of_other_formulas": [{"formula": "CaScPt", "space_group": "Pnma", "share_of_atoms": 0.6, "formation_energy_eV_per_atom": -0.943, "structure_is_by_analogy": true}, {"formula": "ScPt", "space_group": "Cmcm", "share_of_atoms": 0.4, "formation_energy_eV_per_atom": -1.32, "structure_is_from": "OQMD"}], "energy_above_that_mixture_meV_per_atom": 14}, "structure": {"cell": {"a": 4.412, "c": 11.51}, "sites": [["Ca", "2a", 0, 0, 0], ["Sc", "4d", 0, 0.5, 0.25], ["Pt", "4e", 0, 0, 0.3849]], "relaxed_in": "r²SCAN", "before_relaxation": {"source": "a calculated one from the Open Quantum Materials Database", "space_group": "I4/mmm", "cell": {"a": 4.399, "c": 11.599}, "sites": [["Ca", "2a", 0, 0, 0], ["Sc", "4d", 0, 0.5, 0.25], ["Pt", "4e", 0, 0, 0.3846]]}}, "notes_on_the_results": {"notes": ["The ScPt in the mixture lies 15 meV per atom below a measured form, which is in space group Pm-3m (COD 1523662).", "The relaxed crystal is itself among the listed phases, one from OQMD.", "No lower state came from starting with parallel or opposed spins."]}, "run_times": {"relaxation_and_ground_state": ["The learned potential PET-MAD, first guess at the structure, which DFT may not use (5 atoms): 16 s on 4 vCPUs (AMD EPYC).", "Our DFT code, r²SCAN single point, 16 runs: from 6 s (5 atoms, 288 k-points, light settings) to 34 s (10 atoms, 144 k-points, spin-polarised, light settings) on 4 vCPUs (AMD EPYC), summing to 3.7 min.", "Our DFT code, r²SCAN relaxation (5 atoms, 400 k-points, 5 steps): 13 s on 4 vCPUs (AMD EPYC).", "Our DFT code, r²SCAN single point with band energies (5 atoms, 400 k-points, bands at 184 k-points): 17 s on 4 vCPUs (AMD EPYC).", "Our DFT code, r²SCAN single point with density of states (5 atoms, 243 k-points, 1,944-point k-mesh for the density of states): 13 s on 4 vCPUs (AMD EPYC).", "Our DFT code, r²SCAN+SOC single point with density of states (5 atoms, 243 k-points, 1,944-point k-mesh for the density of states): 13 s on 16 vCPUs (AMD EPYC).", "Together these used 22 vCPU-minutes."]}}